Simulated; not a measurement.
{"property": "core-level binding energies and their shifts (XPS)", "surface": "amorphous Al₂O₃ with 7.2 F per nm²", "species": "SiF4 (silicon tetrafluoride), adsorbed whole. Its Si is bonded to 1 O of the surface; 3 of its F are each bonded to 1 Al of the surface. Within the slab 2 Al–O and 1 Al–F bonds opened and 1 Al–F bond formed.", "structure_from": "r²SCAN+rVV10 in our DFT code relaxed it, after a search with a learned potential. It's the lowest structure found in which the adsorbate stays whole, but the search also met a lower product of a reaction. In that functional it lies at -1.12 eV from the clean slab and the free adsorbate.", "series": ["Core levels after adsorption of the compounds SiX4 on amorphous Al₂O₃ with 7.2 F per nm², changing the ligands"], "slab": "The slab was cut from a glass that the learned potential PET-MAD-S 1.6 quenched from the melt, and that r²SCAN+rVV10 relaxed to zero stress. Its lower part is held, and carries three split water molecules. That potential placed the water, and annealed the slab, and r²SCAN+rVV10 then chose among several forms. The top's F atoms took the places of the hydroxyls from four split water molecules. Here its cell has 36 Al, 53 O, 12 F, 6 H and Si in all, on 1.11 nm², which makes 0.90 of the added species per nm². This is one patch of 1.1 nm² of one glass, whose sites differ from each other and from other patches'. The clean face is metastable, as a rearranged form of a slab of 103 atoms lies about 1.2 eV lower in r²SCAN+rVV10.", "definition": "A binding energy is the energy that takes one electron out of that atom's core shell, with the other electrons relaxed and the nuclei held, as in the main line of an X-ray photoelectron spectrum (XPS). It counts from the clean face's vacuum level, with the substrate's own lines held where they are on the clean face, as spectra are aligned in practice. A measured spectrum counts from the sample's Fermi level, and so lies several eV lower, so it's the distances between the lines here, the substrate's included, that compare with one. A shift is this line less the other, so that a positive one is a higher binding energy. Its initial-state part is the change in the depth of the shell's Kohn–Sham level without a hole, and its final-state part is the rest, which is negative where the hole is better screened. Satellites, multiplets and vibrations are left out.", "method": "Plane-wave PAW DFT in VASP 6.6.1, in r²SCAN, HSE06 and PBEsol, all on that one structure, with a cutoff of 450 eV, real-space projectors, Gaussian smearing of 0.05 eV, the Γ point, and the Coulomb kernel cut off across the vacuum. The PAW files are Al_GW, O, F, H and Si_GW. Each energy is the difference of two self-consistent total energies, with and without the hole (ΔSCF). The hole is spherical and has no spin, and the rest of the core is frozen. The runs have no spin. The electron leaves the slab. Our own classical correction turns the thin slab, with a hole in every cell, into a thick solid with one hole. It treats the hole as a charge in a layered dielectric (after Komsa and Pasquarello, Phys. Rev. Lett. 110, 095505, 2013), whose permittivity is the slab's own answer to a field in r²SCAN. With a hole the bands' fillings are held, with few or no empty bands, so VASP's warnings of too few bands and of their order are expected. The energy is minimised until a step gains under 3 meV, or for at most 16 steps (twice, if those still gain over 30), in PBEsol from the ground state's orbitals, and then in each other functional from the last one's. That aims at the state which grows out of the ground state, though where the hole pulls an empty level down, electrons can drift into it. Charges are Bader's, from critic2, and count the hole's own. They're only a rough guide to a shift, since a hole makes its atom's basin swell, and the border between two atoms of one element moves easily. So a species' gain of Bader electrons overstates what the hole draws from the slab, most of all where its atom is bonded to the surface. A bond here is a distance within about 0.4 Å of the sum of two covalent radii.", "scale": "The calculation gives only differences, so each functional is made to match one measured line of each element, which no shift depends on: Si 2p3/2 at 107.1 eV in SiH4 gas (our estimate from the 107.3 eV that Ozaki et al., 2016 give for Si 2p, which we take for the doublet's centre); F 1s at 694.31 eV in HF gas (as given by Beach, 1985); Al 2p3/2 at 72.7 eV from the Fermi level in aluminium (as given by Preobrajenski et al., 2021), with HSE06 made to match r²SCAN on AlCl3 gas instead; O 1s at 539.9 eV in H2O gas (as given by Ozaki et al., 2016). ", "known_errors": "Our lab check was on OH, water and small molecules on oxides, half of them on TiO₂. r²SCAN missed 14 measured shifts between two lines of one element in one sample by 0.30 eV on average, or 11% of their mean size (HSE06 by 0.31 eV and PBEsol by 0.29 eV), and by 1.1 at most, and had the right sign in 14 of the 14 of 0.2 eV or more. It missed 4 distances between lines of unlike elements by 0.34 eV on average, or 0.16% (HSE06 by 0.26 eV and PBEsol by 0.53 eV), and by 0.5 at most. That met our own marks. It had no case like this one, with such a species on this sort of substrate, so these values' errors may be larger. The scale of Al is set in a metallic crystal, and carries over to other materials less well. On such scales r²SCAN's binding energies of gases were off from measurements by -0.1 to +0.1 eV for Sn, -1.2 to -0.3 eV for Ti, -1.1 to -0.3 eV for Cr, +0.3 to +0.4 eV for Fe and +0.2 to +0.9 eV for Co (at most 0.3%), and no other element was tested. A distance between such a line and another element's has that error too, and shifts between like compounds should be surer. On the molecules by which we chose the PAW files, r²SCAN's shifts differed on average from those of all-electron PySCF, whose whole core relaxes, by 0.18 eV for Si (7%; 6 molecules; 0.11 eV in the final-state part alone), 0.03 eV for F (3%; 8 molecules; 0.01 eV in the final-state part alone), 0.15 eV for Al (6%; 6 molecules; 0.09 eV in the final-state part alone) and 0.03 eV for O (2%; 8 molecules; 0.05 eV in the final-state part alone). In tests on a few insulators and semiconductors, a line moved by 0.03 eV on average and 0.16 at most with the holes twice as far apart, at the same coverage (21 holes, in PBEsol); by 0.03 eV on average and 0.10 at most with a thicker slab (9 holes, in PBEsol); by 0.01 eV on average and 0.08 at most with a finer k-mesh (15 holes, in PBEsol); by 0.03 eV on average and 0.13 at most with a cutoff of 600 eV and exact projectors (9 holes, in r²SCAN). Between our thin slabs of one compound, the distance of the substrate's own lines from each other varies by up to about 0.4 eV (0.7 in SrTiO₃). No shift of a surface species from a free molecule was checked against measurements, and such a one also has the error of the face's vacuum level. The lines are for this coverage, and include the field of the species in the other cells. In three PBEsol tests outside metals, a quarter of the coverage moved a line by 0.14 to 0.37 eV, or 14 to 27% of the species' change to the vacuum level. A line also depends on its structure: bonds 0.02 Å shorter moved one molecule's Hf 4f by 0.22 eV.", "not_calculated": "The lines of 1 further sort of atom in or beside the species.", "substrate": {"about": "Its own lines are of a hole on one atom near the clean slab's middle, which is only 5 Å under its outermost atoms, moved by their initial-state shifts to the mean of that element's atoms there.", "binding_energy_eV": {"Al 2p3/2": {"r²SCAN": 81.18, "HSE06": 81.2, "PBEsol": 80.92}, "O 1s": {"r²SCAN": 537.72, "HSE06": 537.72, "PBEsol": 537.74}}, "standard_deviation_of_those_atoms'_levels_in_r²SCAN_eV": {"Al": 0.41, "O": 0.36}, "electronic_permittivity_in_the_slab's_middle_in_r²SCAN": 2.7, "change_of_the_vacuum_level_from_the_clean_face's_in_r²SCAN_eV": 0.06}, "lines": [{"line": "Si 2p3/2", "atom": "Si1", "which_is": "Si in SiF4, bonded to 4 F, and to O of the surface", "atoms_like_it_with_itself": 1, "bond_lengths_ang": {"F": [1.57, 1.69, 1.73, 1.81], "surface O": [1.58]}, "height_over_the_clean_face's_outermost_heavy_atom_ang": -0.7, "binding_energy_eV": {"r²SCAN": 111.14, "HSE06": 111.24, "PBEsol": 110.75}, "shifts": [{"from": "free SiF4's Si bonded to 4 F", "eV": {"r²SCAN": -0.73, "HSE06": -0.74, "PBEsol": -0.85}, "initial-state_part_in_r²SCAN_eV": 0.88, "final-state_part_in_r²SCAN_eV": -1.61}], "in_r²SCAN": {"bader_charge_without_and_with_the_hole_e": [3.27, 3.54], "species'_gain_of_bader_electrons_with_the_hole": 0.32, "correction_for_the_hole's_images_already_included_eV": 2.87}}, {"line": "F 1s", "atom": "F2", "which_is": "F in SiF4, bonded to Si, and to Al of the surface", "atoms_like_it_with_itself": 1, "bond_lengths_ang": {"Si": [1.73], "surface Al": [1.98]}, "height_over_the_clean_face's_outermost_heavy_atom_ang": -1.5, "binding_energy_eV": {"r²SCAN": 693.42, "HSE06": 693.36, "PBEsol": 693.27}, "shifts": [{"from": "free SiF4's F bonded to Si", "eV": {"r²SCAN": -1.15, "HSE06": -1.2, "PBEsol": -1.25}, "initial-state_part_in_r²SCAN_eV": 0.53, "final-state_part_in_r²SCAN_eV": -1.68}], "in_r²SCAN": {"bader_charge_without_and_with_the_hole_e": [-0.86, -0.06], "species'_gain_of_bader_electrons_with_the_hole": 0.15, "correction_for_the_hole's_images_already_included_eV": 2.76}}, {"line": "F 1s", "atom": "F3", "which_is": "F in SiF4, bonded to Si, and to Al of the surface", "atoms_like_it_with_itself": 2, "bond_lengths_ang": {"Si": [1.81], "surface Al": [1.76]}, "height_over_the_clean_face's_outermost_heavy_atom_ang": -0.4, "binding_energy_eV": {"r²SCAN": 694.12, "HSE06": 694.07, "PBEsol": 693.97}, "shifts": [{"from": "free SiF4's F bonded to Si", "eV": {"r²SCAN": -0.45, "HSE06": -0.48, "PBEsol": -0.55}, "initial-state_part_in_r²SCAN_eV": 1.0, "final-state_part_in_r²SCAN_eV": -1.45}], "in_r²SCAN": {"bader_charge_without_and_with_the_hole_e": [-0.87, -0.05], "species'_gain_of_bader_electrons_with_the_hole": 0.17, "range_of_the_like_atoms'_initial-state_shifts_from_this_one_eV": [0.0, 0.37], "correction_for_the_hole's_images_already_included_eV": 2.88}}, {"line": "F 1s", "atom": "F4", "which_is": "F in SiF4, bonded to Si", "atoms_like_it_with_itself": 1, "bond_lengths_ang": {"Si": [1.57]}, "height_over_the_clean_face's_outermost_heavy_atom_ang": 0.1, "binding_energy_eV": {"r²SCAN": 693.32, "HSE06": 693.3, "PBEsol": 693.23}, "shifts": [{"from": "free SiF4's F bonded to Si", "eV": {"r²SCAN": -1.25, "HSE06": -1.26, "PBEsol": -1.3}, "initial-state_part_in_r²SCAN_eV": -0.12, "final-state_part_in_r²SCAN_eV": -1.13}], "in_r²SCAN": {"bader_charge_without_and_with_the_hole_e": [-0.81, 0.02], "species'_gain_of_bader_electrons_with_the_hole": 0.14, "correction_for_the_hole's_images_already_included_eV": 2.95}}, {"line": "Al 2p3/2", "atom": "Al5", "which_is": "surface Al bonded to F and 3 O, and to 2 F of the species", "atoms_like_it_with_itself": 1, "bond_lengths_ang": {"F": [1.76], "O": [1.8, 1.83, 1.87], "species F": [1.98, 2.0]}, "height_over_the_clean_face's_outermost_heavy_atom_ang": -3.4, "binding_energy_eV": {"r²SCAN": 81.82, "HSE06": 81.82, "PBEsol": 81.47}, "shifts": [{"from": "the substrate's own line", "eV": {"r²SCAN": 0.64, "HSE06": 0.62, "PBEsol": 0.55}, "initial-state_part_in_r²SCAN_eV": 0.42, "final-state_part_in_r²SCAN_eV": 0.22}], "in_r²SCAN": {"bader_charge_without_and_with_the_hole_e": [2.53, 3.04], "correction_for_the_hole's_images_already_included_eV": 2.55}}, {"line": "O 1s", "atom": "O6", "which_is": "surface O bonded to Al, and to Si of the species", "atoms_like_it_with_itself": 1, "bond_lengths_ang": {"Al": [1.74], "species Si": [1.58]}, "height_over_the_clean_face's_outermost_heavy_atom_ang": 0.0, "binding_energy_eV": {"r²SCAN": 538.49, "HSE06": 538.48, "PBEsol": 538.46}, "shifts": [{"from": "the substrate's own line", "eV": {"r²SCAN": 0.77, "HSE06": 0.76, "PBEsol": 0.72}, "initial-state_part_in_r²SCAN_eV": -0.12, "final-state_part_in_r²SCAN_eV": 0.89}], "in_r²SCAN": {"bader_charge_without_and_with_the_hole_e": [-1.6, -0.86], "correction_for_the_hole's_images_already_included_eV": 2.93}}, {"line": "F 1s", "atom": "F7", "which_is": "surface F bonded to 2 Al", "atoms_like_it_with_itself": 1, "bond_lengths_ang": {"Al": [1.83, 1.91]}, "height_over_the_clean_face's_outermost_heavy_atom_ang": 0.2, "binding_energy_eV": {"r²SCAN": 692.98, "HSE06": 692.93, "PBEsol": 692.89}, "in_r²SCAN": {"bader_charge_without_and_with_the_hole_e": [-0.87, -0.03], "correction_for_the_hole's_images_already_included_eV": 2.95}}, {"line": "Al 2p3/2", "atom": "Al8", "which_is": "surface Al bonded to F and 2 O, and to F of the species", "atoms_like_it_with_itself": 1, "bond_lengths_ang": {"F": [1.63], "O": [1.74, 1.79], "species F": [1.76]}, "height_over_the_clean_face's_outermost_heavy_atom_ang": -1.0, "binding_energy_eV": {"r²SCAN": 81.47, "HSE06": 81.49, "PBEsol": 81.23}, "shifts": [{"from": "the substrate's own line", "eV": {"r²SCAN": 0.29, "HSE06": 0.29, "PBEsol": 0.31}, "initial-state_part_in_r²SCAN_eV": -0.37, "final-state_part_in_r²SCAN_eV": 0.66}], "in_r²SCAN": {"bader_charge_without_and_with_the_hole_e": [2.5, 3.02], "correction_for_the_hole's_images_already_included_eV": 2.8}}], "agreement_of_the_functionals": {"shifts_whose_sign_they_agree_on": 7, "shifts_whose_sign_they_disagree_on": 0, "their_mean_span": "0.07 eV, or 10% of the shifts' mean size"}, "clean_face's_top_atoms'_binding_energies_in_r²SCAN_eV": ["F bonded to 2 Al, 0.0 Å deep: 692.31", "F bonded to 2 Al, 1.3 Å deep: 693.33", "Al bonded to 2 F and 2 O, 1.0 Å deep: 81.18", "Al bonded to 2 F and 2 O, 2.4 Å deep: 81.94", "O bonded to 3 Al, 2.1 Å deep: 537.58", "O bonded to 3 Al, 2.3 Å deep: 538.76", "F bonded to Al, 0.5 Å deep: 690.53", "F bonded to Al, 1.5 Å deep: 691.86", "Al bonded to 2 F and 3 O, 1.5 Å deep: 81.08", "Al bonded to F and 4 O, 2.0 Å deep: 82.10", "Al bonded to 4 O and 2 F, 2.7 Å deep: 81.97", "Al bonded to 4 O, 2.9 Å deep: 80.53", "Al bonded to 4 O, 2.7 Å deep: 81.53"], "structure": {"about": "In Å, with z along the outward normal. The atoms with lines are numbered, and the rest of the species and the slab's nearest atoms follow.", "cell_ang": [[10.363, 0.0, 0.0], [-0.074, 10.699, 0.0], [0.0, 0.0, 22.0]], "atoms": ["Si1 0.00 0.00 0.00", "F2 1.47 0.48 -0.78", "F3 -1.50 -0.98 0.27", "F4 0.76 -1.11 0.80", "Al5 1.11 0.33 -2.73", "O6 -0.53 1.31 0.69", "F7 -2.18 4.11 0.86", "Al8 -3.16 -0.75 -0.27", "F -0.48 -0.15 -1.62", "F -4.03 -0.91 1.10", "Al -0.74 3.03 0.53", "O -3.18 0.69 -1.24", "F 0.79 2.05 -2.51", "O -3.55 -1.75 -1.69", "O 1.49 -1.42 -2.87", "O 2.84 0.55 -3.27", "O -0.06 0.32 -4.19", "Al -2.34 4.73 -0.94", "O -1.24 3.27 -1.13", "F -0.97 5.87 -0.59", "Al -4.19 -0.22 -2.61", "F 0.53 3.84 1.19", "O -3.79 3.70 -1.36", "Al 3.17 -1.22 -3.79", "F 4.68 0.08 -1.46", "Al 0.24 -2.44 -3.51", "O -1.04 -3.05 -2.48", "Al 0.68 -0.36 -5.70", "Al 4.10 1.43 -2.43", "Al -1.76 0.89 -4.38", "O -1.87 2.25 -3.28", "Al -2.82 -3.17 -2.47", "O -2.86 -0.43 -3.93"]}, "run_times": ["the ground state of a slab in VASP, in PBEsol and then r²SCAN and then HSE06, with its answer to a field (108 atoms): 703 s on 16 vCPUs (AMD EPYC).", "a core hole of a slab in VASP, in PBEsol and then r²SCAN and then HSE06, 8 runs (108 atoms): 327 to 528 s each on 16 vCPUs (AMD EPYC, Intel Xeon)."]}